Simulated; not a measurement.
{"formula": "CaNi2O4", "space_group": "Pnma", "property": "electric field gradients and quadrupole couplings", "method": {"name": "r²SCAN+U (U = 2.4 eV on Ni)", "program": "our DFT code", "known_error": "In our tests on 74 crystals, none a known magnet or with a U, 83 quadrupole couplings lay typically 10% from the measured ones, but small ones can be far off, and in four salts with nearly degenerate d orbitals Fe's Mössbauer splittings were mostly 1.6 to 3 times too large."}, "notes": ["The gradients are for atoms at rest. Vzz is the tensor's principal value of largest size. A coupling is the size of eQVzz/h, for the isotope's tabulated quadrupole moment Q (Stone, IAEA, INDC(NDS)-0833, 2021). A site's number counts its element's sites in the structure's order.", "The gradients are those of the magnetic state, whose order, uneven filling of the orbitals or slight distortion can give a site a gradient or an asymmetry that the structure's symmetry forbids. Where it makes a site's atoms differ, the largest is given. An NQR line leaves out the hyperfine field of that order, which would split it.", "The remaining notes are on the crystal's structure and ground state.", "r²SCAN+U can choose the wrong magnetic order, or give one to a crystal that really has none."], "caution": "Some of these results are doubtful; see the notes after them.", "structure": {"cell": {"a": 8.912, "b": 2.981, "c": 10.395}, "sites": [["Ca", "4c", 0.2432, 0.25, 0.1603], ["Ni", "4c", 0.0607, 0.25, 0.3878], ["Ni", "4c", 0.0829, 0.25, 0.9003], ["O", "4c", 0.0808, 0.25, 0.5744], ["O", "4c", 0.2919, 0.25, 0.842], ["O", "4c", 0.3855, 0.25, 0.5234], ["O", "4c", 0.4742, 0.25, 0.2868]], "relaxed_in": "r²SCAN+U (U = 2.4 eV on Ni)", "starting_structure": "a calculated one from the Materials Project"}, "values": {"sites": {"Ca": {"Vzz_1e21_V_per_m2": -1.59, "asymmetry": 0.83, "isotope": "43Ca", "quadrupole_coupling_size_MHz": 1.57, "highest_NQR_line_MHz": 0.312}, "Ni1": {"Vzz_1e21_V_per_m2": -1.07, "asymmetry": 0.46, "isotope": "61Ni", "quadrupole_coupling_size_MHz": 4.18, "highest_NQR_line_MHz": 2.16}, "Ni2": {"Vzz_1e21_V_per_m2": 0.89, "asymmetry": 0.44, "isotope": "61Ni", "quadrupole_coupling_size_MHz": 3.49, "highest_NQR_line_MHz": 1.8}, "O1": {"Vzz_1e21_V_per_m2": -5.6, "asymmetry": 0.23, "Vzz_axis": "at 55° to its shortest bond (to Ni)", "isotope": "17O", "quadrupole_coupling_size_MHz": 3.47, "highest_NQR_line_MHz": 1.03}, "O2": {"Vzz_1e21_V_per_m2": -8.76, "asymmetry": 0.93, "Vzz_axis": "along c", "isotope": "17O", "quadrupole_coupling_size_MHz": 5.42, "highest_NQR_line_MHz": 1.45}, "O3": {"Vzz_1e21_V_per_m2": -5.13, "asymmetry": 0.53, "Vzz_axis": "at 62° to its shortest bond (to Ni)", "isotope": "17O", "quadrupole_coupling_size_MHz": 3.17, "highest_NQR_line_MHz": 0.907}, "O4": {"Vzz_1e21_V_per_m2": -12.9, "asymmetry": 0.3, "Vzz_axis": "at 87° to its shortest bond (to Ni)", "isotope": "17O", "quadrupole_coupling_size_MHz": 8.02, "highest_NQR_line_MHz": 2.36}}}, "ground_state": {"method": "r²SCAN+U", "program": "our DFT code", "energy_above_hull_meV_per_atom": 10, "magnetic_order": "ferromagnetic"}, "notes_on_the_results": {"notes": ["By Löwdin's projections, O1's p orbital along the axis of Vzz holds 1.75 electrons, and the two across it 1.64 each on average; O2's p orbital along the axis of Vzz holds 1.81 electrons, and the two across it 1.61 each on average; O4's p orbital along the axis of Vzz holds 1.84 electrons, and the two across it 1.57 each on average. These counts move charge from anions to cations, so they compare only between sites with like neighbours, and to about 0.03 electron. In our tests such counts followed large changes of a gradient, but not always those of about 10%.", "The gradient at Ni1 and Ni2 is less sure than the known error says. In our repeats of gradients over 0.3 × 10²¹ V/m² that passed our other checks, our DFT code's and VASP's sizes differed by over a quarter at 17 of 48 sites of Ni and 12 of 44 of Ir, against 4% of all others.", "At Ca, Ni1 and Ni2, a coarser mesh of k-points may change the gradient by up to a quarter, or by 0.04 × 10²¹ V/m² where it is small.", "Where the asymmetry is near 1, Vzz's sign and axis say little.", "The remaining notes are on the crystal's structure and ground state.", "The electrons with a U may settle in several states, and this is the lowest that a search found in this cell.", "The crystal comes out as a metal with its U, which suits insulators: a U favours moments, and an order of charges or orbitals that would open a gap can be missed."]}, "run_times": {"this_property": ["Our DFT code, r²SCAN+U single point with electric field gradients, 2 runs (28 atoms, spin-polarised): 67 s (180 k-points) and 88 s (400 k-points) on 16 vCPUs (AMD EPYC).", "Our DFT code, r²SCAN+U single point (28 atoms, 352 k-points, spin-polarised): 2.0 min on 16 vCPUs (AMD EPYC).", "Together these used 73 vCPU-minutes."]}}